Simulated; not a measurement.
{"formula": "Ba2ZnN2", "space_group": "I4/mmm", "property": "relaxed structure and formation energy", "method": {"name": "r²SCAN", "program": "dft", "known_error": "On compounds other than oxides and halides in our tests, it missed measured formation enthalpies by 0.06 eV per atom and volumes by 1.6% on average. Its competing phases and elements may have used any of our builds. Put on one zero, their energies agreed within 0.13 meV per atom in nine of ten, but about one magnetic run in fifty ended in another state."}, "notes": ["A learned potential took the relaxation's first steps, and DFT finished it. No distortion of lower symmetry was looked for, except any that an order of spins or orbitals brings, so the crystal may be unstable against one.", "The hull is built from a list of measured and predicted phases of these elements, in the same method. Most of those were relaxed by a learned potential and then loosely by DFT, which in a few left the potential's cell as it was.", "The formation energy is relative to bcc Ba, hcp Zn and N₂ molecules.", "Our list of phases has no other structure of this formula, so none was compared."], "values": {"formation_energy_eV_per_atom": -0.614, "energy_above_hull_meV_per_atom": 0, "cohesive_energy_eV_per_atom": 3.64, "band_gap_eV": 0.72, "gap_is_direct": false, "least_direct_gap_eV": 0.76, "density_g_per_cm3": 5.43, "volume_Å3_per_atom": 22.5, "magnetic_order": "none", "dimensions_of_bonding": 3, "is_polar": false, "nearest_neighbours_Å": {"Zn–N": 1.82, "Ba–N": 2.63}, "neighbours": {"Ba": "5 N (1 at 2.63 and 4 at 2.96 Å) [BaN₅ square pyramid]", "Zn": "2 N at 1.82 Å (180° apart)", "N": "1 Zn at 1.82 Å and 5 Ba (1 at 2.63 and 4 at 2.96 Å)"}, "shortest_distances_of_other_pairs_Å": {"Ba–Zn": 3.57, "Ba–Ba": 3.83}, "lowest_mixture_of_other_formulas": [{"formula": "BaN2", "space_group": "C2/c", "share_of_atoms": 0.402, "formation_energy_eV_per_atom": -0.68, "structure_is_from": "the Materials Project"}, {"formula": "Ba12N7", "space_group": "P2/m", "share_of_atoms": 0.358, "formation_energy_eV_per_atom": -0.624, "structure_is_from": "our own calculations"}, {"formula": "BaZn5", "space_group": "Cmcm", "share_of_atoms": 0.24, "formation_energy_eV_per_atom": -0.26, "structure_is_from": "the Materials Project"}], "energy_above_that_mixture_meV_per_atom": -55}, "measured": ["Measured at an unlisted temperature: a = 4.152 Å and c = 13.055 Å (Yamane and DiSalvo, Journal of Solid State Chemistry, 1995; COD 1005020). The relaxed volume is 0.1% smaller. In the measured cell, the relaxed fractional coordinates put every atom within 0.01 Å of its measured place.", "Measured: volume 22.51 Å³/atom (diffraction)."], "structure": {"cell": {"a": 4.175, "c": 12.904}, "sites": [["Ba", "4e", 0, 0, 0.3444], ["Zn", "2a", 0, 0, 0], ["N", "4e", 0, 0, 0.1409]], "relaxed_in": "r²SCAN", "before_relaxation": {"source": "a measured one from the Crystallography Open Database", "space_group": "I4/mmm", "cell": {"a": 4.152, "c": 13.055}, "sites": [["Ba", "4e", 0, 0, 0.3443], ["Zn", "2a", 0, 0, 0], ["N", "4e", 0, 0, 0.1411]]}}, "notes_on_the_results": {"notes": ["Through its 5 N, Ba shares edges with 8 Ba, and corners with 4 Ba (Ba–N–Ba 173°). That count leaves out Zn.", "The relaxed crystal is itself among the listed phases, one from the Materials Project, and the Materials Project or the COD lists a sample in its space group.", "No moments survive from a start with parallel spins.", "The band gap is indirect, from Γ to the zone-boundary point k = (0.5, 0.5, 0). The least direct gap lies at the zone-boundary point k = (0.5, 0.5, 0). Here k is in the reciprocal axes of the conventional cell.", "At its size, the gap in r²SCAN is typically 20 to 40% too narrow, by our tests, and can be under half the real one."]}, "run_times": {"relaxation_and_ground_state": ["r²SCAN single point, 3 runs (5 atoms): from 6 s (400 k-points) to 11 s (100 k-points, spin-polarised) on 4 vCPUs (AMD EPYC), summing to 25 s.", "r²SCAN relaxation (5 atoms, 147 k-points, 5 steps): 9 s on 4 vCPUs (AMD EPYC).", "r²SCAN single point with band energies, 3 runs (5 atoms, 243 k-points): from 5 s (bands at 11 k-points) to 10 s (bands at 111 k-points) on 4 vCPUs (AMD EPYC), summing to 21 s.", "Together these used 3.7 vCPU-minutes."]}}